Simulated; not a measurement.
{"formula": "BaYGe4N7", "space_group": "P6_3mc", "property": "Seebeck coefficient against doping and temperature", "of": {"carriers": "holes"}, "method": {"name": "Boltzmann equation at a constant relaxation time, on r²SCAN's bands with spin–orbit coupling", "program": "The DFT code and BoltzTraP2 26.3.1", "known_error": "In our only tests with gaps over 1 eV in r²SCAN, on three oxides and TiCoSb, whose gaps reach 2.2 eV, it fell short of all 14 measured coefficients, typically by a third. Our checks add no k-points between the lines that a note describes, so a value can occasionally be off by several times what they show, above all where many bands cross near an edge, as in a supercell."}, "notes": ["Each mass is that of one parabolic band with as many holes and the same conductivity or Seebeck coefficient.", "The values without an axis are for grains of all orientations side by side.", "While one sign of carrier conducts, the coefficient depends on how the relaxation time changes with energy, and not on its length. The second set of values has scattering in proportion to the density of states, which in doped crystals missed measurements by more, nearly always falling short, and sometimes had the wrong sign.", "Doping only moves the Fermi level in the static crystal's bands, which is crude at 10²¹ per cm³. Phonon drag and polarons are left out, and whether the crystal can be so doped or so heated isn't calculated.", "The remaining notes are on the crystal's structure and ground state.", "The gap in r²SCAN is typically 20 to 30% too narrow, by our tests."], "caution": "Some of these results are doubtful; see the notes after them.", "values": {"net_doping_per_cm3": [1e+18, 1e+19, 1e+20, 1e+21], "seebeck_coefficient_microvolt_per_K": {"300 K": [718, 519, 322, 125], "600 K": [769, 570, 372, 172], "900 K": [798, 599, 400, 201]}, "seebeck_coefficient_with_scattering_by_density_of_states_microvolt_per_K": {"300 K": [671, 474, 285, 130], "600 K": [766, 568, 371, 180], "900 K": [798, 600, 402, 204]}, "seebeck_coefficient_by_axis_microvolt_per_K": {"a": {"300 K": [679, 480, 284, 98], "600 K": [773, 574, 378, 195], "900 K": [837, 639, 441, 252]}, "c": {"300 K": [730, 532, 333, 132], "600 K": [768, 569, 370, 166], "900 K": [786, 587, 388, 185]}}, "conductivity_over_relaxation_time_1e18_per_ohm_m_s": {"300 K": [0.012, 0.12, 1.2, 11], "600 K": [0.01, 0.1, 0.99, 9.3], "900 K": [0.0089, 0.089, 0.88, 8.4]}, "conductivity_over_relaxation_time_by_axis_1e18_per_ohm_m_s": {"a": {"300 K": [0.0044, 0.044, 0.42, 3.0], "600 K": [0.0031, 0.031, 0.31, 2.8], "900 K": [0.0031, 0.031, 0.3, 3.0]}, "c": {"300 K": [0.027, 0.27, 2.7, 26], "600 K": [0.024, 0.24, 2.4, 22], "900 K": [0.021, 0.2, 2.0, 19]}}, "fermi_level_below_the_valence_band_top_eV": {"300 K": [-0.15, -0.09, -0.03, 0.05], "600 K": [-0.36, -0.24, -0.12, 0.02], "900 K": [-0.57, -0.39, -0.21, -0.02]}, "conductivity_mass_in_electron_masses": {"300 K": [2.3, 2.3, 2.4, 2.6], "600 K": [2.8, 2.8, 2.8, 3.0], "900 K": [3.2, 3.2, 3.2, 3.4]}, "seebeck_mass_in_electron_masses": {"300 K": [5.7, 5.7, 5.6, 4.8], "600 K": [4.2, 4.2, 4.2, 3.7], "900 K": [3.5, 3.5, 3.5, 3.2]}, "highest_power_factor_over_relaxation_time_1e10_W_per_m_K2_s": {"300 K": 19, "600 K": 28, "900 K": 34}, "doping_at_that_power_factor_per_cm3": {"300 K": 5e+20, "600 K": 9e+20, "900 K": 1e+21}, "seebeck_coefficient_at_that_power_factor_microvolt_per_K": {"300 K": 181, "600 K": 185, "900 K": 201}, "gap_of_these_bands_eV": 1.98}, "structure": {"cell": {"a": 6.288, "c": 10.272}, "sites": [["Ba", "2b", "1/3", "2/3", 0], ["Y", "2b", "1/3", "2/3", 0.3724], ["Ge", "2a", 0, 0, 0.448], ["Ge", "6c", 0.1734, 0.8266, 0.6828], ["N", "2a", 0, 0, 0.2563], ["N", "6c", 0.1581, 0.8419, 0.5053], ["N", "6c", 0.4933, 0.5067, 0.7398]], "relaxed_in": "r²SCAN", "starting_structure": "a guess, made by putting other elements into another crystal's structure, and relaxing or resizing it with learned potentials"}, "ground_state": {"method": "r²SCAN", "program": "dft", "energy_above_hull_meV_per_atom": 0, "magnetic_order": "none"}, "notes_on_the_results": {"notes": ["The bands have a gap of 1.98 eV, against a gap of 1.98 eV without spin–orbit coupling.", "Within 0.3 eV of their top, the valence bands have maxima at Γ (one valley), at M (3 valleys, 0.01 eV lower), at A (one valley, in one spin–orbit branch, 0.11 eV lower), at a point near k = (0.11, 0, 0) (one valley, 0.13 eV lower) and further off at other points. Here k is in the reciprocal axes of the conventional cell. Valleys with a barrier of under 15 meV between them count as one. Where the coupling parts the spins, a valley that is named for a point may lie beside it. Where two bands cross, the interpolation can make the crossing look like a valley.", "The sums count the calculated bands' states within 1.2 eV of the band edges, with BoltzTraP2's limit on the Fermi function's argument (fd._FD_XMAX) set to 60. For the second set, our script finds the mean squared velocity at each energy in bins of 0.005 meV, on up to eight randomly shifted k-meshes.", "BoltzTraP2 interpolated the bands from 171 k-points that symmetry leaves distinct, and misses further points near the edges by about 1 meV. The crystal's lattice planes lie up to 10.3 Å apart, so each k-point near a band edge was put on a line of 16 across the zone, at right angles to those planes. As a check, the sums were repeated with lines of half as many, and with a Fourier series that is smoother from one line to the next, each time with other random shifts. That changes the given tables of Seebeck coefficients and conductivities by 4% or less, with a coefficient's size taken as at least 86 μV/K and at most 500.", "The highest power factor is sought among the dopings of 10¹⁷ to 10²¹ per cm³ that give the coefficient the carriers' own sign, and leave the Fermi level within 0.5 eV of the gap. At 900 K it is still rising at one of those limits."]}, "run_times": {"this_property": ["r²SCAN+SOC single point with band energies, 3 runs (26 atoms, 48 k-points): from 29 s (bands at 6 k-points) to 1.9 min (bands at 89 k-points) on 16 vCPUs (Intel Xeon), summing to 3.3 min.", "r²SCAN+SOC single point with band energies (26 atoms, 48 k-points, bands at 93 k-points): 2.5 min on 16 vCPUs (Intel Xeon).", "BoltzTraP2, band interpolation and Boltzmann transport, 3 runs (26 atoms, 26 bands): from 35 s (103 irreducible k-points) to 40 s (171 irreducible k-points) on 4 vCPUs (Intel Xeon), summing to 1.9 min.", "BoltzTraP2, band interpolation and search for valleys (26 atoms, 26 bands, 84 irreducible k-points): 3 s on 4 vCPUs (AMD EPYC).", "Together these used 1.7 vCPU-hours."]}}